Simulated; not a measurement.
{"formula": "CrPtB", "space_group": "Cmcm", "property": "magnetocrystalline anisotropy and orbital moments", "method": {"name": "r²SCAN with spin–orbit coupling, in the projected form, by second variation, summed by tetrahedra", "program": "dft", "known_error": "On 20 ferromagnetic metals in our tests, given their measured structures and orders, it had the measured easy direction for 16 and the anisotropy constant within a factor of two for 10, but another order can reverse its sign. r²SCAN has no unique form for spins that can tilt. On 60 random magnets with small cells, in the DFT code but with smearing, older PAW data and coarser k-meshes, the spin–orbit part in its multicollinear form, which we trust less, differed from the projected form's by a median of 21%, and had the other sign for 6. In the projected form, second variation came within 10% of self-consistent runs for 56 of the 58 of those that had both."}, "notes": ["These values belong to the calculated collinear order, which may well not be the real one, and another order would have others.", "In the calculated order, spins are opposed in all of the Cr–Cr pairs at 2.61 Å and in none at 2.92 Å. The real crystal's pattern can be another.", "With so heavy an element, second variation can be a third off a self-consistent result.", "The anisotropy is for 0 K, and includes the dipolar energy. We haven't tested the orbital moments against measurements.", "The remaining notes are on the crystal's structure and ground state.", "r²SCAN puts the magnetic metals Cr, Fe and Co too low in energy beside many of their compounds, so one that has been made can seem unstable, most of all where that element is among its competing phases.", "r²SCAN can give a metal moments that are too large, or that the real one lacks, and can choose the wrong order."], "values": {"anisotropy_constant_MJ_per_m3": 6.46, "anisotropy_energy_meV_per_magnetic_atom": 1.4, "easy_axis": "b", "hard_axis": "c", "direction_is_clear_of_the_k_point_error": true, "orbital_moments_μB": {"spins along b": {"Cr": 0.013, "Pt": 0.01, "B": 0.001}, "spins along a": {"Cr": 0.032, "Pt": 0.033, "B": 0.002}}}, "structure": {"cell": {"a": 3.346, "b": 13.866, "c": 2.923}, "sites": [["Cr", "4c", 0, 0.0778, 0.25], ["Pt", "4c", 0, 0.3115, 0.25], ["B", "4c", 0, 0.4662, 0.25]], "relaxed_in": "r²SCAN", "starting_structure": "a calculated one from the Alexandria database"}, "ground_state": {"method": "r²SCAN", "program": "dft", "energy_above_hull_meV_per_atom": 44, "magnetic_order": "antiferromagnetic"}, "notes_on_the_results": {"notes": ["Spin–orbit coupling is added to the collinear state by second variation. In r²SCAN the spin moments within atomic spheres are Cr ±2.31, Pt ±0.15, B ±0.03 μB.", "The easiest direction is b. Spins along a cost 1.37 meV per magnetic atom more, and along c, the hardest, 2.93. The barrier between the first two is K = 6.46 MJ/m³, to within about 0.40 from the k-points and how they are summed.", "In meV per magnetic atom, the energy along a less that along b is made of +1.41 from spin–orbit coupling in second variation with smearing, +0.04 from removing the smearing and −0.08 from the dipolar fields between the atoms (without a sample's shape). Half the change in each element's spin–orbit energy is Cr −0.06, Pt +1.02, B +0.00. That splits what two elements cause together equally between them, and would add up to the first part if second order were exact.", "Orbital moments are means over a site's atoms, projected on orthogonalised (Löwdin) atomic orbitals, in second variation, and positive where parallel to the atom's spin.", "The dipolar part is summed over the spin density of the run without spin–orbit coupling. It leaves out each atom's field on itself, taking an atom to be all the points that lie nearest to it.", "In its projected form, r²SCAN sees the spin density only along the direction that is being tested, so a tilt of the spins away from that direction has no exchange field.", "The finest k-mesh has 20,736 points. The directions' energies are summed on it by tetrahedra, which have no smearing but converge more slowly with the k-mesh. The density, the spin and orbital moments and the elements' shares have a Gaussian smearing of 0.1 eV. The PAW data and the cutoff, of 627 eV, are the defaults of the DFT code."]}, "run_times": {"this_property": ["r²SCAN single point (6 atoms, 768 k-points, spin-polarised): 33 s on 4 vCPUs (Intel Xeon).", "NumPy and SciPy, dipolar sum over the spin density: 3 s on 4 vCPUs (Intel Xeon).", "r²SCAN single point with force-theorem magnetic anisotropy, continued from the converged state, 2 runs (6 atoms, 768 k-points, spin-polarised): 6.3 min (6,144-point k-mesh for the non-self-consistent bands) and 19 min (20,736-point k-mesh for the non-self-consistent bands) on 4 vCPUs (Intel Xeon).", "Together these used 1.7 vCPU-hours."]}}